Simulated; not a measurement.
{"property": "hyperfine couplings of a paramagnetic defect, as ESR and ENDOR would see them", "host": "polar orthorhombic HfO₂", "formula": "HfO2", "defect": "Sc on a site of Hf", "symbol": "Sc_Hf", "charge": 1, "spin_S": "1", "method": "Every coupling is calculated by DFT, and not measured, in the plane-wave PAW program VASP 6.6.1 (a patched build), with the tensors as in Szász, Hornos, Marsman and Gali (Phys. Rev. B 88, 075202). Each is under its method's name: the screened hybrid HSE06; DD-PBE0, an unscreened hybrid with a share of 1/ε∞ = 0.212 of exact exchange (with ε∞ from r²SCAN in our DFT code); the meta-GGA r²SCAN; or the GGA PBEsol. With less exact exchange a trapped carrier tends to spread further. The cell has 144 sites, on r²SCAN's lattice from our DFT code, with the Γ point alone, a cutoff of 400 eV and the PAW files Hf_sv, O and Sc_sv. The starting structure and the spin came from an earlier search over sites, shapes and spins, in r²SCAN and HSE06 in our DFT code. HSE06 relaxed it at that spin, aiming at forces under 0.05 eV/Å. Each method was then made self-consistent at that one structure and spin, from HSE06's orbitals. The contact term includes VASP's perturbative term for the core's polarisation at O and Sc, which VASP finds with a GGA's potential in every method. It leaves out the frozen core's polarisation at Hf. No quadrupole coupling is given for Hf, as the field gradient there depends too much on the PAW file or on spin–orbit coupling. No zero-field splitting is given, since this method can't give one for spins on heavier atoms or on separate anions. The calculation is scalar-relativistic, with no spin–orbit coupling, and so has no g shift and no orbital term. It has no vibrations either. Nuclear spins, moments and abundances are from EasySpin's table, after Stone (IAEA INDC(NDS)-0658 and 0650).", "lab_check": "For nuclei other than transition-metal guests' own, the method passed its check against 73 measured couplings of 45 centres: HSE06's median error in a coupling's size was 7%, with 65 within 30%. DD-PBE0's was 7%, r²SCAN's 10% and PBEsol's 19%. HSE06's median error in 16 measured quadrupole couplings' sizes was 8%, and 58 of 71 centres had the point group of their source's model. Signs weren't checked, and many of the measured values were read from abstracts or from others' tables. Another 8 measured centres have no finished calculation.", "known_error": "In tests in HSE06 on a few centres, the largest coupling of the atom with the most spin changed by up to 7% in a cell twice as large (5 centres, in SiC, AlN, Si₃N₄ and HfO₂), by up to 3% with a higher cutoff and finer grids (9 centres), and by under 1% when relaxed further (10). In the first two of those tests, weaker couplings changed by up to 11% and 6%. All of those were at the Γ point. For five more centres in smaller cells of InGaZnO₄, In₂O₃ and ZnO, three of them at a mean-value point, the higher cutoff and finer grids changed none by over 4%. In narrower gaps the spin reaches further, and the errors are larger: for Se⁺ in Si, in PBEsol, 512 sites on a mesh changed the nearest Si's coupling by about 20%, and a weaker one by over a factor of two. Each PAW file was tested on a few small radicals or free ions, against all-electron X2C in PySCF in the same functional, with the coupling's operator by our own code. Each isotope below has VASP's error in a for the worst test with s-like spin, and for the worst with pure p or d spin, whose a comes from polarisation alone, where there was such a test. Those errors are percentages of the all-electron HSE06 value, and a positive one lies on the side away from zero. With p or d spin, much of r²SCAN's and PBEsol's difference from HSE06 in a is this error in the core's treatment, so b and the atoms' spins compare the functionals more fairly. The field gradients weren't tested in that way. Quadrupole couplings of B, Zn, Ga, Ge and In may be somewhat off. Searching 61 defects again, with three times the random moves, found a lower state at 7 of their 183 stable charges (4%).", "definitions": "Couplings are for H = S·A·I, with the state's whole spin S, and include the sign of the isotope's magnetic moment. The isotropic part a is the contact term. The axial part b is half of the dipolar principal value of largest size, so an axial tensor has a + 2b along its axis and a − b across it. At g = 2, 28.0 MHz splits a line by 1 mT. Vzz is the electric field gradient's principal value of largest size, and η is |Vxx − Vyy|/|Vzz|. In the methods other than HSE06, b and Vzz are from the principal values whose axes lie nearest to HSE06's. An atom's spin is the net spin, in electrons, of all the space that is nearer to it than to any other atom, so a vacancy's is shared among its neighbours. The parts by angular momentum are those within its PAW sphere, which misses much of a diffuse orbital and can take in some of a neighbour's. Places are in Å from the defect's middle. They and the axes are in the Cartesian frame of the primitive cell below. A small v is a vacancy.", "notes": ["The search met a lower state, at this charge or another, in which the host had rearranged further or another defect had formed. That state wasn't taken as a start.", "In the search for starts this host's cell held electrons even around isovalent Zr, so a weakly held electron may be partly the host's own."], "structure_in_HSE06": {"in_words": "One Sc lies on a 7-fold site of Hf, with 7 O at 2.08 to 2.28 Å.", "atoms_as_element_x_y_z_spin": ["Sc 0.00 0.00 0.00 -0.02", "O -1.06 -1.27 -1.26 0.00", "O 1.42 -0.80 1.33 0.02", "O -1.63 1.19 -0.69 0.07", "O 0.95 1.79 -0.72 0.81", "O -1.21 -1.19 1.33 0.00", "O 1.62 -0.84 -1.25 0.02", "O -0.51 1.24 1.85 0.81"]}, "spin_on_all_atoms_by_element": {"HSE06": {"Hf": -0.06, "O": 2.07, "Sc": -0.02}, "DD-PBE0": {"Hf": -0.06, "O": 2.07, "Sc": -0.02}, "r²SCAN": {"Hf": -0.06, "O": 2.08, "Sc": -0.02}, "PBEsol": {"Hf": -0.06, "O": 2.07, "Sc": -0.02}}, "isotopes": {"⁴⁵Sc": {"I": "7/2", "γ/2π_MHz/T": 10.359, "Q_barn": -0.22, "natural_abundance_percent": 100.0, "tests_on_radicals": {"with pure d spin": {"all_electron_a_in_HSE06_MHz": -230, "VASP's_error_percent": {"HSE06": 3, "r²SCAN": -24, "PBEsol": 4}}, "with s-like spin": {"all_electron_a_in_HSE06_MHz": 1569, "VASP's_error_percent": {"HSE06": -4, "r²SCAN": 1, "PBEsol": -4}}, "VASP's_error_in_b_in_HSE06_percent": 13}}, "¹⁷O": {"I": "5/2", "γ/2π_MHz/T": -5.774, "Q_barn": -0.0256, "natural_abundance_percent": 0.038, "tests_on_radicals": {"with s-like spin": {"all_electron_a_in_HSE06_MHz": -275, "VASP's_error_percent": {"HSE06": 3, "r²SCAN": 15, "PBEsol": 6}}, "with pure p spin": {"all_electron_a_in_HSE06_MHz": -58.8, "VASP's_error_percent": {"HSE06": 5, "r²SCAN": 69, "PBEsol": 19}}, "VASP's_error_in_b_in_HSE06_percent": 2}}, "¹⁷⁷Hf": {"I": "7/2", "γ/2π_MHz/T": 1.728, "Q_barn": 3.37, "natural_abundance_percent": 18.6, "tests_on_radicals": {"with pure d spin": "none", "with s-like spin": {"all_electron_a_in_HSE06_MHz": 511, "VASP's_error_percent": {"HSE06": 10, "r²SCAN": 10, "PBEsol": 12}}, "VASP's_error_in_b_in_HSE06_percent": -7}}}, "about_the_shells": "No symmetry was imposed on the runs. The approximate point group has those of the crystal's operations that keep the nearby atoms within 0.07 Å (0.2 Å in a flexible network, if its bonds match), and the main spins and their couplings within 15%, in HSE06 or on a mesh if one was run. Spins and tensors are averaged over it, since the supercell and its k-point often have less symmetry than the defect. Where they split like nuclei by more than that, the group found is too low. A shell is the nuclei of one element that lie about as far from the defect's middle and whose principal values match within about 5% of the largest, by symmetry or by chance. Its values are their mean, and its place, neighbours and axis are those of one of them. Only the defect's own atoms, those with the most spin and the most strongly coupled are given, and none that lies nearly as close to the defect's image in the next cell. The values are for one frozen structure, whose spin can be gathered on fewer atoms than ESR finds. A real centre that hops or tunnels between like distortions shows their average, and one on another of the host's sites may differ.", "approximate_point_group": "C1", "shells": [{"nucleus": "⁴⁵Sc", "count": 1, "role": "the defect's own", "place_Å": "0.00 0.00 0.00", "from_the_nearest_atom_with_the_most_spin_Å": 2.15, "neighbours": "7 O at 2.08 to 2.28 Å", "spin_on_each_atom": {"HSE06": -0.018, "DD-PBE0": -0.018, "r²SCAN": -0.02, "PBEsol": -0.017}, "spin_in_its_sphere_in_HSE06": {"s": -0.002, "p": -0.004, "d": -0.019}, "isotropic_a_MHz": {"HSE06": -11.8, "DD-PBE0": -11.3, "r²SCAN": -13.3, "PBEsol": -8.23}, "core's_part_of_a_in_HSE06_MHz": 1.27, "axial_b_MHz": {"HSE06": 0.38, "DD-PBE0": 0.38, "r²SCAN": 0.34, "PBEsol": 0.35}, "principal_values_in_HSE06_MHz": [-12.5, -11.9, -11.1], "axis_of_b_in_HSE06": "-0.16 0.64 0.75", "quadrupole_coupling_eQVzz/h_MHz": {"HSE06": -14.6, "DD-PBE0": -14.5, "r²SCAN": -14.2, "PBEsol": -12.8}, "η_in_HSE06": 0.95}, {"nucleus": "¹⁷O", "count": 2, "role": "the one with the most spin in HSE06", "place_Å": "0.95 1.79 -0.72", "neighbours": "1 Sc at 2.15 Å and 2 Hf at 2.23 to 2.25 Å", "spin_on_each_atom": {"HSE06": 0.813, "DD-PBE0": 0.791, "r²SCAN": 0.711, "PBEsol": 0.554}, "spin_in_its_sphere_in_HSE06": {"s": 0.012, "p": 0.659}, "isotropic_a_MHz": {"HSE06": -23.8, "DD-PBE0": -21.9, "r²SCAN": -43.6, "PBEsol": -11.1}, "core's_part_of_a_in_HSE06_MHz": 52.2, "axial_b_MHz": {"HSE06": -60.7, "DD-PBE0": -59.3, "r²SCAN": -53.6, "PBEsol": -39.7}, "principal_values_in_HSE06_MHz": [-145, 37.7, 36.2], "axis_of_b_in_HSE06": "0.77 -0.51 -0.37", "quadrupole_coupling_eQVzz/h_MHz": {"HSE06": -13.8, "DD-PBE0": -13.4, "r²SCAN": -11.7, "PBEsol": -8.0}, "η_in_HSE06": 0.06}, {"nucleus": "¹⁷O", "count": 1, "place_Å": "-3.01 1.82 1.84", "from_the_nearest_atom_with_the_most_spin_Å": 2.57, "neighbours": "3 Hf at 2.03 to 2.23 Å", "spin_on_each_atom": {"HSE06": 0.091, "DD-PBE0": 0.099, "r²SCAN": 0.117, "PBEsol": 0.13}, "spin_in_its_sphere_in_HSE06": {"s": 0.003, "p": 0.083}, "isotropic_a_MHz": {"HSE06": -7.29, "DD-PBE0": -6.93, "r²SCAN": -9.83, "PBEsol": -4.68}, "core's_part_of_a_in_HSE06_MHz": 6.72, "axial_b_MHz": {"HSE06": -7.96, "DD-PBE0": -8.55, "r²SCAN": -9.76, "PBEsol": -9.97}, "principal_values_in_HSE06_MHz": [-23.2, 0.79, 0.55], "axis_of_b_in_HSE06": "1.00 0.03 0.03", "quadrupole_coupling_eQVzz/h_MHz": {"HSE06": 2.17, "DD-PBE0": 2.15, "r²SCAN": 2.06, "PBEsol": 1.91}, "η_in_HSE06": 0.76}, {"nucleus": "¹⁷O", "count": 1, "place_Å": "3.45 1.19 -0.68", "from_the_nearest_atom_with_the_most_spin_Å": 2.57, "neighbours": "3 Hf at 2.02 to 2.22 Å", "spin_on_each_atom": {"HSE06": 0.085, "DD-PBE0": 0.092, "r²SCAN": 0.107, "PBEsol": 0.12}, "spin_in_its_sphere_in_HSE06": {"s": 0.002, "p": 0.077}, "isotropic_a_MHz": {"HSE06": -7.17, "DD-PBE0": -6.8, "r²SCAN": -9.4, "PBEsol": -4.58}, "core's_part_of_a_in_HSE06_MHz": 6.23, "axial_b_MHz": {"HSE06": -7.43, "DD-PBE0": -7.94, "r²SCAN": -8.98, "PBEsol": -9.27}, "principal_values_in_HSE06_MHz": [-22.0, 0.33, 0.19], "axis_of_b_in_HSE06": "1.00 0.03 -0.01", "quadrupole_coupling_eQVzz/h_MHz": {"HSE06": 2.08, "DD-PBE0": 2.06, "r²SCAN": 1.98, "PBEsol": 1.85}, "η_in_HSE06": 0.74}, {"nucleus": "¹⁷O", "count": 1, "place_Å": "-1.63 1.19 -0.69", "from_the_nearest_atom_with_the_most_spin_Å": 2.65, "neighbours": "2 Hf at 2.03 to 2.13 Å and 1 Sc at 2.13 Å", "spin_on_each_atom": {"HSE06": 0.068, "DD-PBE0": 0.075, "r²SCAN": 0.101, "PBEsol": 0.131}, "spin_in_its_sphere_in_HSE06": {"s": 0.002, "p": 0.062}, "isotropic_a_MHz": {"HSE06": -5.96, "DD-PBE0": -5.72, "r²SCAN": -8.43, "PBEsol": -4.69}, "core's_part_of_a_in_HSE06_MHz": 5.04, "axial_b_MHz": {"HSE06": -3.74, "DD-PBE0": -4.13, "r²SCAN": -5.6, "PBEsol": -7.22}, "principal_values_in_HSE06_MHz": [-13.4, -4.74, 0.31], "axis_of_b_in_HSE06": "0.92 0.37 0.11", "quadrupole_coupling_eQVzz/h_MHz": {"HSE06": -1.41, "DD-PBE0": -1.35, "r²SCAN": -1.15, "PBEsol": -0.85}, "η_in_HSE06": 0.89}, {"nucleus": "¹⁷⁷Hf", "count": 1, "place_Å": "0.45 2.99 2.62", "from_the_nearest_atom_with_the_most_spin_Å": 2.14, "neighbours": "7 O at 2.09 to 2.22 Å", "spin_on_each_atom": {"HSE06": -0.013, "DD-PBE0": -0.013, "r²SCAN": -0.014, "PBEsol": -0.011}, "spin_in_its_sphere_in_HSE06": {"s": -0.001, "p": -0.001, "d": -0.013}, "isotropic_a_MHz": {"HSE06": -10.5, "DD-PBE0": -10.1, "r²SCAN": -10.1, "PBEsol": -7.73}, "axial_b_MHz": {"HSE06": -0.41, "DD-PBE0": -0.39, "r²SCAN": -0.39, "PBEsol": -0.28}, "principal_values_in_HSE06_MHz": [-11.3, -10.2, -9.88], "axis_of_b_in_HSE06": "0.60 0.72 0.34"}, {"nucleus": "¹⁷O", "count": 1, "place_Å": "2.08 1.88 1.86", "from_the_nearest_atom_with_the_most_spin_Å": 2.67, "neighbours": "3 Hf at 2.06 to 2.16 Å", "spin_on_each_atom": {"HSE06": 0.04, "DD-PBE0": 0.045, "r²SCAN": 0.064, "PBEsol": 0.09}, "spin_in_its_sphere_in_HSE06": {"s": 0.001, "p": 0.037}, "isotropic_a_MHz": {"HSE06": -2.57, "DD-PBE0": -2.47, "r²SCAN": -4.26, "PBEsol": -2.08}, "core's_part_of_a_in_HSE06_MHz": 3.04, "axial_b_MHz": {"HSE06": -3.65, "DD-PBE0": -4.01, "r²SCAN": -5.41, "PBEsol": -6.96}, "principal_values_in_HSE06_MHz": [-9.87, 1.37, 0.79], "axis_of_b_in_HSE06": "0.89 0.45 0.10", "quadrupole_coupling_eQVzz/h_MHz": {"HSE06": 1.08, "DD-PBE0": 1.0, "r²SCAN": 0.83, "PBEsol": 0.82}, "η_in_HSE06": 0.74}, {"nucleus": "¹⁷⁷Hf", "count": 1, "place_Å": "2.73 2.92 0.08", "from_the_nearest_atom_with_the_most_spin_Å": 2.25, "neighbours": "7 O at 2.02 to 2.25 Å", "spin_on_each_atom": {"HSE06": -0.012, "DD-PBE0": -0.012, "r²SCAN": -0.012, "PBEsol": -0.01}, "spin_in_its_sphere_in_HSE06": {"p": -0.001, "d": -0.012}, "isotropic_a_MHz": {"HSE06": -7.49, "DD-PBE0": -7.33, "r²SCAN": -7.64, "PBEsol": -6.31}, "axial_b_MHz": {"HSE06": 0.36, "DD-PBE0": 0.37, "r²SCAN": 0.36, "PBEsol": 0.25}, "principal_values_in_HSE06_MHz": [-8.18, -7.53, -6.76]}], "agreement_between_methods": {"about": "Each is against HSE06. The overlap is 1 − Σ|s − s′|/Σ(|s| + |s′|) over all atoms, and is 1 where their spins are the same. The counts and the mean are over the shells above that have a principal value of 5 MHz or more in HSE06, and the mean is of the changes' sizes, in the principal value whose axis lies nearest to that of HSE06's largest. DD-PBE0 has nearly HSE06's share of exact exchange in this host, so their agreement is little test.", "DD-PBE0": {"overlap_of_the_atoms'_spins": 0.98, "shells_with_the_same_sign_of_a": "8 of 8", "same_strongest_shell": true, "mean_change_in_the_largest_principal_value_percent": 4}, "r²SCAN": {"overlap_of_the_atoms'_spins": 0.9, "shells_with_the_same_sign_of_a": "8 of 8", "same_strongest_shell": true, "mean_change_in_the_largest_principal_value_percent": 21}, "PBEsol": {"overlap_of_the_atoms'_spins": 0.75, "shells_with_the_same_sign_of_a": "8 of 8", "same_strongest_shell": true, "mean_change_in_the_largest_principal_value_percent": 28}}, "host_crystal": {"space_group": "Pca2_1", "primitive_cell_Å": ["0.0000 5.0301 0.0000", "0.0000 0.0000 5.0588", "5.2461 0.0000 0.0000"], "supercell_matrix": [[-2, 1, -1], [1, -2, -1], [-1, -2, 1]], "nearest_image_Å": 12.4}, "run_times": ["a rough start in PBEsol or PBEsol+U, an HSE06 relaxation, and the couplings in HSE06 and then in the three other methods, in VASP (144 atoms): 9,009 s on 16 vCPUs (AMD EPYC)."]}